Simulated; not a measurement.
{"defect": "Ga in place of Si", "place": "2.0 Å into the Si from interface 1, the (001) interface of Si₀.₇₅Ge₀.₂₅ under Si", "stack": "Si₀.₇₅Ge₀.₂₅ on Si(001)", "series": ["an impurity on one Si site of Si (at atom Si140) in a stack of Si₀.₇₅Ge₀.₂₅ on Si(001), by its element"], "model": "The clean cell has 240 atoms and is 12.2 × 12.2 Å in the plane. It repeats 17 Å of Si₀.₇₅Ge₀.₂₅ and 16 Å of Si, with no vacuum. The cell is a coherent (001) superlattice of 17 Å of Si₀.₇₅Ge₀.₂₅ and 16 Å of Si, with Si's r²SCAN lattice constant in the plane (a = 5.444 Å). The Si₀.₇₅Ge₀.₂₅ is compressed by 0.9%. The alloy is quasi-random, with nearly its mean composition in each plane, and its band edges are those of a small cell that was chosen to match larger random ones'. It was built from the ideal lattices, and r²SCAN relaxed its atoms and, with the alloy ordered, its period.", "method": "Plane-wave PAW DFT in our DFT code, with waves that fade out about a cutoff of 510 eV and end at 561, the one k-point (¼, ¼, ¼) and 0.01 eV of Gaussian smearing. The meta-GGA r²SCAN and the screened hybrid HSE06 each relaxed all the atoms, at a fixed lattice. The learned potential PET-MAD, which knows no charge, relaxed 46 starts near this site and proposed 10 forms. Rough neutral single points, and then the relaxed states' orbitals, suggested which charges could be stable with the Fermi level between about -0.3 and 1.1 eV on HSE06's scale below. No charge past ±4 was tried, nor past ±2 in a cell that differs from the clean one only by an O atom or an added H. r²SCAN relaxed the likeliest forms, and some that were built by rule, with the charge +1, 0 or −1. In each charge that it held, it also relaxed any new form among the lowest two that another learned potential found from those forms and 32 or more distortions. That search had two rounds, whose starts and forms are counted together, repeats included. The second had more and other distortions, and handed up to twice as many forms to r²SCAN. HSE06 relaxed the lowest of them and further starts, with the charge 0 or −1. Each charge's lowest state was then solved again, in every functional, with a free spin and a search for lower electronic states. A charge counts only if it stays at the defect. Its periodic images are removed by this study's own solution of Komsa and Pasquarello's model, with a Gaussian charge and a fitted dipole between layers of calculated permittivity, lined up at the far atoms. As a check, HSE06 relaxed each state again in a cell of twice the area, without that search. A layer's band edges are calculated apart, in the same functional on a k-mesh, and lined up by the potential at its inner atoms. They are the bulk material's, and lack a thin layer's confinement, though a monolayer's are those of the lone sheet. A crystal's have r²SCAN's shift from spin–orbit coupling, which nothing else has, and a glass's lie in the tails of its bands. No energy has vibrations or temperature.", "known_errors": "Against 10 measured levels of dangling bonds at Si and SiC under SiO₂, HSE06 was 0.58 eV off on average (28% of the gap). That failed our check, as it did no better between like cases than predicting no change. On Si its +1/0 levels were on average 0.31 eV too low (28%), and its 0/−1 levels 0.13 eV too high (12%). On SiC those of a C adatom over a second-layer C, which may not be the measured centre, were 2.01 eV too high (62%). Against 46 measured levels of main-group defects in bulk crystals, placed in the middle of such stacks' channels, HSE06 gave a value for 43, and was 0.13 eV off on average (7% of the gap). That missed our marks, but beat predicting no change between like cases. Against 24 measured levels of transition metals placed likewise, HSE06 was 0.18 eV off on average (13% of the gap). That passed our check. Against 7 measured valence offsets of heterojunctions, HSE06 was 0.12 eV off on average (23% of their size). That missed our marks, but beat predicting no change between like cases. HSE06's isotropic hyperfine couplings were a median of 22% from 9 measured ones. That missed our marks, but beat predicting no change between like cases. This stack's HSE06 barrier for holes from Si₀.₇₅Ge₀.₂₅ into Si, as a mean over its interfaces, is 0.04 eV (21%) over the median of 4 laboratories' measurements. A 4×4 k-mesh moved r²SCAN's formation energies of seven defects by up to 0.03 eV (about 1%) in a stack on Si that is 12 Å wide, and a Si vacancy's by 0.18 eV (about 5%) in one of 11 Å. The search for forms had one round unless the method says two, and it can miss a lower one, above all in a glass. After one round, a harder search put some charge over 0.1 eV lower in r²SCAN in 18 of 70 random defects, by 0.55 eV on average (19% of those formation energies) and up to 1.3. After two, a third round did so in 8 of 50 others, by 0.47 eV on average (23% of those formation energies) and up to 1.0. A state with fewer than two unpaired electrons had our DFT code's light search for lower electronic states, and its standard one lowered none of 180 such states. In 139 defects, VASP's r²SCAN levels on the same structures differed by 0.02 eV on average (0.8% of the first layer's HSE06 gap).", "notes": ["None of the other charges that were tried gave HSE06 a deep level in that range. This cell can't show a shallow level."], "conventions": "Edges, levels and orbitals count from each functional's own valence edge of Si₀.₇₅Ge₀.₂₅, where that layer comes nearest to the defect. A formation energy has the Fermi level there, and exchanges atoms with α-Ga and Si. A solid element has its r²SCAN structure, a dense k-mesh, and no spin unless it's Cr, Mn, Fe, Co or Ni. A hybrid's energy for a metal is a doubtful zero, as the program often warned there of an unstable state, and its search lowered Co and Ni by 0.1 to 0.3 eV an atom. Atoms keep their numbers in the clean stack. The near atoms' places count from the defect's centre, with z across the layers. Each is at its periodic image nearest that, so a bond may cross the cell's edge. An IAO charge is an atom's charge in our DFT code's intrinsic atomic orbitals.", "the_site_in_the_clean_stack_in_HSE06": {"atoms": [{"atom": "Si140", "bonds_angstrom": ["Si 2.354", "Si 2.355", "Si 2.359", "Si 2.362"], "bond_angles_degrees": [108.4, 109.5, 109.5, 109.5, 109.8, 110.1], "iao_charge": 0.0}]}, "band_edges_eV": {"HSE06": {"Si₀.₇₅Ge₀.₂₅": {"valence": 0.0, "conduction": 0.91}, "Si": {"valence": -0.26, "conduction": 0.86}}, "HISS": {"Si₀.₇₅Ge₀.₂₅": {"valence": 0.0, "conduction": 1.17}, "Si": {"valence": -0.28, "conduction": 1.12}}, "TASK": {"Si₀.₇₅Ge₀.₂₅": {"valence": 0.0, "conduction": 0.83}, "Si": {"valence": -0.25, "conduction": 0.75}}, "r²SCAN": {"Si₀.₇₅Ge₀.₂₅": {"valence": 0.0, "conduction": 0.57}, "Si": {"valence": -0.24, "conduction": 0.52}}, "G₀W₀ from HSE06, in the bulk crystal, on HSE06's scale, with no like correction to the defect's levels": {"known_error": "G₀W₀'s edges aren't shown to be better than the hybrids'. It has no vertex terms or vibrations, its gap of Si is 1.41 eV, or 26% over the 1.12 measured at room temperature, and a start from r²SCAN made seven crystals' gaps 6 to 15% narrower.", "Si₀.₇₅Ge₀.₂₅": {"valence": -0.55, "conduction": 0.62}, "Si": {"valence": -0.81, "conduction": 0.6}}}, "lowest held charges as the Fermi level rises through the gap of Si₀.₇₅Ge₀.₂₅": {"HSE06": ["−1"], "HISS": ["−1"], "TASK": ["−1"], "r²SCAN": ["−1"]}, "charge_states": [{"charge": "−1", "formation_energy_eV": {"HSE06": 0.85, "HISS": 0.99, "r²SCAN": 0.56}, "in_HSE06": {"net_spin_moment_mu_B": 0, "atoms": [{"atom": "Ga241", "bonds_angstrom": {"Si130": 2.384, "Si150": 2.385, "Si145": 2.389, "Si125": 2.391}, "bond_angles_degrees": [108.2, 109.4, 109.5, 109.6, 109.9, 110.3], "iao_charge": -0.26}], "new_bonds_angstrom": {"Si125–Ga241": 2.39, "Si130–Ga241": 2.38, "Si145–Ga241": 2.39, "Si150–Ga241": 2.38}, "largest_move_of_a_host_atom_angstrom": {"within 5 Å": 0.03, "beyond": 0.02}, "included_correction_for_periodic_images_eV": 0.05, "near_atoms_angstrom": {"Ga241": [0.0, 0.0, 0.0], "Si130": [0.65, -1.86, -1.35], "Si150": [1.85, 0.61, 1.38], "Si145": [-1.85, -0.63, 1.37], "Si125": [-0.62, 1.85, -1.38], "Si131": [-1.22, 3.65, -0.01], "Si133": [3.66, 1.2, 0.01], "Si116": [1.2, 2.42, -2.75], "Si156": [1.24, 2.42, 2.73], "Si155": [-2.45, 1.19, 2.73], "Si152": [2.44, -1.22, 2.73], "Ge120": [-1.19, -2.48, -2.71], "Si160": [-1.24, -2.44, 2.73], "Si135": [-3.67, -1.22, 0.02], "Si115": [-2.45, 1.26, -2.72], "Si132": [1.22, -3.68, 0.0], "Si112": [2.44, -1.26, -2.74]}}, "change of HSE06's formation energy in a cell of twice the area, eV": 0.0}], "charges_tried_and_not_held": {"HSE06": {"0": "a hole lay in the stack's own filled states, wholly or in part"}, "r²SCAN": {"+1": "a hole lay in the stack's own filled states, wholly or in part", "0": "a hole lay in the stack's own filled states, wholly or in part"}}, "agreement_of_the_functionals": {"formation_energies_of_one_sign": "1 of 1"}, "run_times": ["r²SCAN relaxation in our DFT code (240 atoms): 38 s on 16 vCPUs (AMD EPYC).", "search of the defect's forms with the learned potential PET-MAD, 2 runs (240 atoms): 182 to 238 s each on 16 vCPUs (AMD EPYC).", "r²SCAN single point with a search for lower states in our DFT code (240 atoms): 121 s on 16 vCPUs (AMD EPYC).", "r²SCAN rough single points on the proposed forms in our DFT code, 2 runs (240 atoms): 39 to 132 s each on 16 vCPUs (AMD EPYC 9755, Intel Xeon 6975P-C).", "r²SCAN relaxation in our DFT code, 13 runs (240 atoms): 9 to 18 s each on one H100.", "relaxations with a learned potential, and not DFT, 2 runs (240 atoms): 5 to 9 s each on one shared H100.", "r²SCAN single point with a search for lower states in our DFT code (240 atoms): 14 s on one H100.", "HSE06 relaxation in our DFT code, 2 runs (240 to 480 atoms): 15 to 34 s each on one H200.", "HSE06 single point with a search for lower states in our DFT code (240 atoms): 36 s on one H200.", "HSE06 relaxation in our DFT code, 3 runs (240 to 480 atoms): 17 to 43 s each on one H100.", "HSE06 single point with a search for lower states in our DFT code (240 atoms): 37 s on one H100.", "HISS single point with a search for lower states in our DFT code (240 atoms): 66 s on one H100.", "HISS single point with a search for lower states in our DFT code (240 atoms): 59 s on one H200.", "TASK single point with a search for lower states in our DFT code (240 atoms): 19 s on one H100.", "TASK single point with a search for lower states in our DFT code (240 atoms): 140 s on 16 vCPUs (AMD EPYC)."]}